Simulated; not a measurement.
{"series": "Loss of O from MoO2Z2 as an atom, in the gas", "what_changes": "the ligand Z, which stays", "about": "These values are gathered from the members' own records, and the series may have further members that aren't given here. A pair of members is compared in the methods that have both. The methods disagree on it if two put it in opposite orders, each by more than any stated margin, and it's otherwise too close to tell if one is within that margin. Signs are counted likewise. A percentage is null where the mean size is within the margin. Agreement between methods doesn't show that they're right.", "quantities": [{"quantity": "the reaction's enthalpy at 298 K, in kJ/mol", "methods_and_checks": ["Single points, in Gaussian bases, on PBE0-D3(BJ) structures, with shared vibrational and spin–orbit terms. CCSD(T) is in a triple-zeta basis, with MP2's correction to quadruple zeta. A member may never have been made. The check that follows covers only the members that are marked as within it. On 30 measured transition metals' bond enthalpies (nearly all to F, Cl or methyl, and none of them to Zr or Hf), ωB97M-V is off by a mean of 18 kJ/mol (4.8%), and passes the marks that were set beforehand."], "members": [{"member": "MoO2F2 (Z = F)", "ωB97M-V": 593.0, "PBE0-D3(BJ)": 600.0, "r²SCAN-D4": 652.1, "ωB97M(2)": 633.6, "CCSD(T)": 614.5}, {"member": "MoO2Cl2 (Z = Cl)", "note": "ωB97M-V's reaction energy is 28 kJ/mol below CCSD(T)'s 597 (both electronic), so the main value is unsure.", "ωB97M-V": 561.7, "PBE0-D3(BJ)": 571.6, "r²SCAN-D4": 624.8, "ωB97M(2)": 609.4, "CCSD(T)": 589.6}, {"member": "MoO2Br2 (Z = Br)", "note": "ωB97M-V's reaction energy is 30 kJ/mol below CCSD(T)'s 594 (both electronic), so the main value is unsure.", "ωB97M-V": 557.5, "PBE0-D3(BJ)": 568.6, "r²SCAN-D4": 622.2, "ωB97M(2)": 607.1, "CCSD(T)": 587.4}, {"member": "MoO2I2 (Z = I)", "note": "ωB97M-V's reaction energy is 32 kJ/mol below CCSD(T)'s 592 (both electronic), so the main value is unsure.", "ωB97M-V": 553.7, "PBE0-D3(BJ)": 566.0, "r²SCAN-D4": 618.9, "ωB97M(2)": 605.9, "CCSD(T)": 585.9}, {"member": "MoO2(acac)2 (Z = acac, acetylacetonato)", "note": "ωB97M-V's reaction energy is 44 kJ/mol below CCSD(T)'s 536 (both electronic), so the main value is unsure. The methods disagree on the spin of MoO(acac)2: the triplet is lower in r²SCAN-D4. Every value is for the singlet.", "ωB97M-V": 485.6, "PBE0-D3(BJ)": 511.2, "r²SCAN-D4": 581.6, "ωB97M(2)": 530.0, "CCSD(T)": 529.3}, {"member": "MoO2(Me-amd)2 (Z = Me-amd, N,N'-dimethylacetamidinato)", "note": "ωB97M-V's reaction energy is 32 kJ/mol below CCSD(T)'s 503 (both electronic), so the main value is unsure. ", "ωB97M-V": 466.7, "PBE0-D3(BJ)": 478.4, "r²SCAN-D4": 537.6, "ωB97M(2)": 505.7, "CCSD(T)": 498.3}, {"member": "MoO2(iPr-amd)2 (Z = iPr-amd, N,N'-diisopropylacetamidinato)", "note": "Without the double hybrid the functionals' values of the reaction energy still span 76 kJ/mol, and no CCSD(T) decides between them.", "ωB97M-V": 497.0, "PBE0-D3(BJ)": 507.6, "r²SCAN-D4": 572.7, "ωB97M(2)": 538.4}, {"member": "MoO2(tBu-amd)2 (Z = tBu-amd, N,N'-di-tert-butylacetamidinato)", "note": "Without the double hybrid the functionals' values of the reaction energy still span 65 kJ/mol, and no CCSD(T) decides between them. ", "ωB97M-V": 489.9, "PBE0-D3(BJ)": 494.4, "r²SCAN-D4": 555.0, "ωB97M(2)": 530.1}], "agreement": {"margin": 4.0, "all methods": {"on_each_member's_sign": {"agree": 8, "disagree": 0}, "on_each_pair's_order": {"agree": 23, "disagree": 2, "too_close_to_tell": 3}}, "PBE0-D3(BJ) against ωB97M-V": {"on_each_member's_sign": {"agree": 8, "disagree": 0}, "on_each_pair's_order": {"agree": 24, "disagree": 1, "too_close_to_tell": 3}, "mean_difference": 11.6, "mean_absolute_difference_as_percent_of_the_mean_size": 2.2, "mean_absolute_difference_in_changes_between_members_as_percent_of_their_mean_size": 11.8}, "r²SCAN-D4 against ωB97M-V": {"on_each_member's_sign": {"agree": 8, "disagree": 0}, "on_each_pair's_order": {"agree": 24, "disagree": 2, "too_close_to_tell": 2}, "mean_difference": 70.0, "mean_absolute_difference_as_percent_of_the_mean_size": 13.3, "mean_absolute_difference_in_changes_between_members_as_percent_of_their_mean_size": 22.3}, "ωB97M(2) against ωB97M-V": {"on_each_member's_sign": {"agree": 8, "disagree": 0}, "on_each_pair's_order": {"agree": 24, "disagree": 0, "too_close_to_tell": 4}, "mean_difference": 44.4, "mean_absolute_difference_as_percent_of_the_mean_size": 8.4, "mean_absolute_difference_in_changes_between_members_as_percent_of_their_mean_size": 10.7}, "CCSD(T) against ωB97M-V": {"on_each_member's_sign": {"agree": 6, "disagree": 0}, "on_each_pair's_order": {"agree": 12, "disagree": 0, "too_close_to_tell": 3}, "mean_difference": 31.1, "mean_absolute_difference_as_percent_of_the_mean_size": 5.8, "mean_absolute_difference_in_changes_between_members_as_percent_of_their_mean_size": 14.5}}}, {"quantity": "the length of the bond that breaks, in Å", "methods_and_checks": ["Relaxed in PBE0-D3(BJ), in the DFT code. On 33 measured gas-phase bond lengths, PBE0-D3(BJ) is off by a mean of 0.009 Å (0.5%), and passes the marks that were set beforehand."], "members": [{"member": "MoO2F2 (Z = F)", "PBE0-D3(BJ)": 1.66}, {"member": "MoO2Cl2 (Z = Cl)", "PBE0-D3(BJ)": 1.66}, {"member": "MoO2Br2 (Z = Br)", "PBE0-D3(BJ)": 1.661}, {"member": "MoO2I2 (Z = I)", "PBE0-D3(BJ)": 1.662}, {"member": "MoO2(acac)2 (Z = acac, acetylacetonato)", "PBE0-D3(BJ)": 1.675}, {"member": "MoO2(Me-amd)2 (Z = Me-amd, N,N'-dimethylacetamidinato)", "PBE0-D3(BJ)": 1.687}, {"member": "MoO2(iPr-amd)2 (Z = iPr-amd, N,N'-diisopropylacetamidinato)", "PBE0-D3(BJ)": 1.686}, {"member": "MoO2(tBu-amd)2 (Z = tBu-amd, N,N'-di-tert-butylacetamidinato)", "PBE0-D3(BJ)": 1.684}]}]}